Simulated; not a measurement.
{"material": "amorphous SiO₂/largely crystalline HfO₂ with an oxide layer of 75% Nb and 25% Te", "family": "dipole layers between amorphous silica and largely crystalline hafnia", "design": {"dopant": "Te", "codopant": "Nb", "share": 75}, "added_cations_1e14_per_cm2": {"Nb": 5.44, "Te": 1.81}, "method": "Learned potentials made this structure. NEP89 quenched the two films, and PET-MAD relaxed them, and then, with every mass set to 25 u, melted the middle of the stack at 5000 K, held it at 3200 K for 4.5 ps, cooled it to 1400 K in 9 ps and then to 100 K, and relaxed it. r²SCAN at 500 eV (PAW, Γ point, dipole correction) then relaxed it for up to 12 steps, towards 0.12 eV/Å. Atoms tagged 0 stayed where the potentials put them, and those tagged 2 moved as one body. The undoped stacks' and crystalline oxides' values were calculated beforehand in the DFT code, with the same PAW files. A threshold shift is the vacuum step of a blank, which is the same stack with a layer of HfO₂, less this stack's.", "check_against_measurements": "This method missed its check: for six elements, differences between mean shifts were 0.32 V off, where 0.25 was allowed and predicting no change gives 0.44. That supports a large change's direction, and not its size. The other quantities are unchecked. No measured shift was compared for Nb. No measured shift was compared for Te.", "limits": "There is no silicon channel, gate metal or fixed charge, and the layer was put at the interface by hand. The potentials have no explicit long-range electrostatics. PET-MAD's energies favour large dipoles more than r²SCAN's do, so it probably exaggerates differences between layers. The slab's free faces can set its gap. The melt's height is fixed by an assumed volume for each oxide, which the added thickness mostly repeats.", "note": "This is one small glass. Its step scatters from glass to glass by 0.6 to 1.2 V, depending on the layer, so only the mean of many is a prediction. A state's shares are as the DFT code divides it among the atoms, and another division would give other shares.", "zero_of_the_shifts": "The blank only adds HfO₂ to HfO₂, which should shift nothing, yet its vacuum step lies 0.26 ± 0.05 V from that of the stack with no layer, for an unknown cause. So the zero of these shifts is unsure by about that much, and those from the blank were mostly more negative than the measured ones.", "threshold_shift_of_all_cells_V": {"mean": -0.487, "standard_error": 0.064, "cells": 126, "mean_from_the_stack_with_no_layer": -0.21}, "r2SCAN": {"vacuum_step_hafnia_less_silica_eV": -1.34, "slab_gap_eV": 3.114, "highest_filled_state_shares": {"Si": 0.0, "O": 0.94, "Hf": 0.05, "Nb": 0.0, "Te": 0.0}, "lowest_empty_state_shares": {"Si": 0.0, "O": 0.31, "Hf": 0.06, "Nb": 0.61, "Te": 0.02}, "threshold_shift_V": -0.261, "largest_force_left_eV_per_angstrom": 0.094, "dopants": {"Nb": {"effective_coordination_number": 4.95, "oxygen_bond_angstrom": 1.941, "share_of_its_oxygens_on_Si": 0.14, "share_of_its_oxygens_on_Hf": 0.79}, "Te": {"effective_coordination_number": 3.07, "oxygen_bond_angstrom": 1.899, "share_of_its_oxygens_on_Si": 0.17, "share_of_its_oxygens_on_Hf": 0.5}}, "Si_O_Si_bridges": 45, "oxygens_on_one_Si": 6, "O_O_bonds": 0}, "structure_from_the_learned_potentials": {"cell_angstrom": [10.5, 10.5, 30.0], "elements": "Si Si Si Si O Si O O O O O O O O Si O Si O O O O Si Si O Si O Si Si O Si O Si O O Si O O Si Si O Si O O O Si O Si O O O O O O O O Si O O O Si O O O O O O Si O O O Si O O O O Hf Hf Hf O O Hf O Hf O Hf O O Hf O O Hf Hf O O Hf Hf O O Hf Hf O O O O Hf O O Hf O Hf O O Hf O O O O O O O Hf O O O O Hf Hf O O O O O Hf Hf O O O O O O O O Hf Hf Nb Nb O O O O O O O O O O O Nb O Te O Te O Nb Nb O O O O O Nb", "tags": "101101010100101010011001100100000010100100011100110111110010110101011110122222222111122111122121111111221112212121212212111211212211122212122222111111111111111111111111111", "positions_angstrom": [[5.76, 1.064, 10.933], [0.029, 0.477, 6.37], [3.418, 2.385, 11.946], [1.321, 1.261, 10.021], [0.359, 4.674, 5.73], [9.508, 2.718, 11.037], [9.82, 3.483, 7.752], [9.278, 1.325, 11.805], [0.684, 6.24, 7.94], [6.967, 0.375, 11.782], [0.181, 1.954, 5.718], [3.672, 9.9, 8.022], [10.063, 7.728, 10.023], [10.15, 7.222, 5.741], [4.896, 3.672, 9.659], [7.643, 7.976, 5.819], [10.279, 6.261, 9.287], [6.54, 6.491, 7.617], [8.519, 3.264, 5.45], [5.326, 10.476, 9.84], [2.073, 9.724, 13.511], [5.299, 6.483, 8.629], [2.772, 0.63, 7.42], [3.354, 3.059, 13.396], [8.479, 10.473, 11.417], [7.267, 3.893, 7.672], [9.726, 9.904, 8.89], [5.018, 7.774, 14.065], [4.418, 3.445, 8.121], [9.18, 8.419, 6.246], [9.658, 9.838, 5.57], [4.358, 3.107, 6.55], [4.987, 6.878, 5.538], [2.139, 1.494, 8.648], [10.485, 5.247, 12.033], [1.559, 10.446, 6.578], [3.22, 9.223, 10.802], [0.732, 6.16, 6.31], [6.57, 6.749, 6.029], [5.036, 7.924, 9.344], [3.713, 6.039, 6.201], [9.44, 8.628, 7.865], [3.912, 6.239, 7.805], [5.937, 2.479, 10.119], [4.248, 9.341, 9.494], [3.762, 7.869, 13.029], [8.556, 4.02, 8.627], [9.779, 0.637, 7.814], [4.652, 1.329, 12.057], [9.562, 6.585, 12.299], [2.232, 6.563, 5.808], [0.316, 2.512, 10.139], [5.464, 5.223, 9.683], [9.154, 3.223, 18.901], [8.38, 3.181, 9.979], [10.158, 7.964, 11.65], [7.074, 5.351, 5.379], [8.817, 5.601, 8.95], [9.591, 3.896, 12.142], [9.993, 3.36, 6.141], [0.503, 5.395, 10.489], [2.201, 1.422, 11.38], [3.708, 4.437, 5.853], [0.546, 10.291, 9.854], [3.584, 1.677, 6.462], [1.046, 5.132, 13.229], [7.146, 3.866, 6.047], [3.696, 3.5, 10.756], [1.237, 7.97, 11.971], [8.444, 10.121, 9.836], [2.626, 8.766, 12.282], [5.812, 2.971, 5.817], [0.681, 5.489, 21.006], [0.707, 6.611, 24.568], [7.71, 6.611, 24.561], [4.21, 10.492, 23.091], [5.959, 2.657, 24.191], [7.709, 10.494, 23.092], [5.959, 4.127, 22.799], [9.461, 6.656, 22.606], [9.458, 2.656, 24.198], [2.908, 2.721, 18.75], [4.299, 4.138, 19.075], [4.373, 2.697, 20.732], [3.102, 6.349, 16.757], [5.96, 6.655, 22.606], [9.46, 4.128, 22.807], [2.459, 1.561, 20.455], [7.242, 10.302, 16.958], [4.199, 5.39, 20.927], [4.312, 3.472, 15.133], [7.71, 5.242, 23.088], [7.705, 3.804, 24.619], [10.42, 8.55, 17.514], [0.71, 5.244, 23.094], [9.425, 6.978, 16.737], [4.651, 7.525, 17.729], [7.779, 5.72, 20.807], [9.541, 1.819, 20.493], [0.417, 9.55, 19.197], [4.618, 4.744, 17.017], [7.664, 0.356, 20.897], [2.456, 1.408, 22.609], [2.458, 9.38, 22.807], [7.691, 9.814, 18.964], [0.624, 0.179, 20.984], [9.331, 5.978, 18.644], [0.707, 10.494, 23.094], [5.961, 1.404, 22.608], [5.686, 6.938, 20.566], [2.455, 6.658, 22.61], [7.694, 2.896, 20.884], [4.209, 5.243, 23.09], [9.502, 5.403, 15.232], [4.211, 6.609, 24.564], [4.385, 10.183, 17.212], [9.458, 9.379, 22.802], [4.21, 3.802, 24.617], [9.045, 8.605, 19.932], [5.96, 9.376, 22.802], [4.344, 9.61, 19.22], [9.455, 0.491, 18.905], [0.983, 7.848, 20.103], [0.709, 1.362, 24.569], [2.754, 4.924, 15.318], [9.636, 6.765, 20.45], [2.459, 2.656, 24.194], [0.559, 3.083, 15.756], [7.708, 9.053, 24.619], [0.706, 9.054, 24.62], [2.803, 5.651, 18.692], [0.815, 2.654, 20.554], [2.383, 6.481, 20.478], [2.458, 7.907, 24.195], [4.21, 9.051, 24.618], [0.709, 3.804, 24.621], [3.864, 7.925, 20.354], [7.709, 1.361, 24.568], [7.423, 4.934, 17.278], [4.208, 1.36, 24.563], [2.459, 4.129, 22.805], [9.458, 1.407, 22.612], [5.96, 7.905, 24.191], [9.458, 7.905, 24.192], [6.154, 6.525, 17.08], [6.117, 1.842, 20.547], [6.163, 3.23, 19.011], [6.193, 8.678, 19.792], [2.326, 10.427, 19.024], [5.48, 9.249, 14.588], [5.935, 0.6, 19.1], [5.984, 4.469, 14.425], [2.487, 8.178, 15.978], [0.989, 0.36, 16.063], [5.529, 1.803, 15.407], [5.935, 5.764, 19.02], [7.51, 7.72, 17.652], [5.687, 0.06, 16.004], [10.241, 8.146, 14.98], [7.318, 5.674, 13.901], [6.176, 7.036, 13.14], [1.504, 1.964, 17.068], [3.071, 2.178, 16.141], [1.21, 9.198, 15.193], [7.831, 4.438, 19.046], [4.795, 6.806, 15.366], [4.159, 0.166, 20.946], [9.234, 9.211, 12.127], [0.948, 6.079, 16.613], [7.45, 6.797, 15.455], [0.766, 4.832, 15.123]]}, "structure_after_r2SCAN": {"cell_angstrom": [10.5, 10.5, 30.0], "elements": "Si Si Si Si O Si O O O O O O O O Si O Si O O O O Si Si O Si O Si Si O Si O Si O O Si O O Si Si O Si O O O Si O Si O O O O O O O O Si O O O Si O O O O O O Si O O O Si O O O O Hf Hf Hf O O Hf O Hf O Hf O O Hf O O Hf Hf O O Hf Hf O O Hf Hf O O O O Hf O O Hf O Hf O O Hf O O O O O O O Hf O O O O Hf Hf O O O O O Hf Hf O O O O O O O O Hf Hf Nb Nb O O O O O O O O O O O Nb O Te O Te O Nb Nb O O O O O Nb", "tags": "101101010100101010011001100100000010100100011100110111110010110101011110122222222111122111122121111111221112212121212212111211212211122212122222111111111111111111111111111", "positions_angstrom": [[5.771, 1.07, 10.894], [0.029, 0.477, 6.37], [3.394, 2.366, 11.867], [1.302, 1.249, 10.001], [0.359, 4.674, 5.73], [9.532, 2.728, 11.031], [9.82, 3.483, 7.752], [9.287, 1.339, 11.802], [0.684, 6.24, 7.94], [6.971, 0.411, 11.776], [0.181, 1.954, 5.718], [3.672, 9.9, 8.022], [10.029, 7.745, 9.997], [10.15, 7.222, 5.741], [4.899, 3.676, 9.645], [7.643, 7.976, 5.819], [10.266, 6.285, 9.261], [6.54, 6.491, 7.617], [8.519, 3.264, 5.45], [5.394, 10.473, 9.787], [2.089, 9.77, 13.406], [5.299, 6.483, 8.629], [2.772, 0.63, 7.42], [3.35, 3.093, 13.278], [8.478, 10.493, 11.408], [7.267, 3.893, 7.672], [9.726, 9.904, 8.89], [5.12, 7.869, 13.756], [4.418, 3.445, 8.121], [9.18, 8.419, 6.246], [9.658, 9.838, 5.57], [4.358, 3.107, 6.55], [4.987, 6.878, 5.538], [2.139, 1.494, 8.648], [10.575, 5.262, 11.942], [1.559, 10.446, 6.578], [3.217, 9.309, 10.716], [0.732, 6.16, 6.31], [6.57, 6.749, 6.029], [5.05, 7.928, 9.335], [3.713, 6.039, 6.201], [9.44, 8.628, 7.865], [3.912, 6.239, 7.805], [5.952, 2.502, 10.115], [4.285, 9.358, 9.462], [3.778, 7.904, 12.854], [8.556, 4.02, 8.627], [9.779, 0.637, 7.814], [4.613, 1.293, 11.974], [9.624, 6.576, 12.236], [2.232, 6.563, 5.808], [0.298, 2.498, 10.086], [5.467, 5.224, 9.681], [9.326, 3.311, 18.511], [8.384, 3.213, 10.004], [10.169, 7.989, 11.619], [7.074, 5.351, 5.379], [8.817, 5.601, 8.95], [9.7, 3.905, 12.129], [9.993, 3.36, 6.141], [0.541, 5.401, 10.399], [2.153, 1.417, 11.369], [3.708, 4.437, 5.853], [0.542, 10.278, 9.845], [3.584, 1.677, 6.462], [1.243, 5.202, 13.023], [7.146, 3.866, 6.047], [3.666, 3.47, 10.681], [1.256, 8.013, 11.854], [8.442, 10.157, 9.825], [2.625, 8.828, 12.179], [5.812, 2.971, 5.817], [0.865, 5.592, 20.608], [0.888, 6.685, 24.163], [7.892, 6.684, 24.156], [4.391, 10.566, 22.685], [6.14, 2.73, 23.786], [7.891, 10.567, 22.687], [6.141, 4.201, 22.393], [9.643, 6.729, 22.2], [9.64, 2.73, 23.792], [3.062, 2.875, 18.438], [4.489, 4.238, 18.743], [4.571, 2.794, 20.374], [3.242, 6.478, 16.453], [6.142, 6.728, 22.2], [9.641, 4.201, 22.402], [2.646, 1.654, 20.07], [7.446, 10.395, 16.521], [4.375, 5.49, 20.54], [4.424, 3.541, 14.91], [7.891, 5.315, 22.682], [7.887, 3.878, 24.213], [10.598, 8.715, 17.026], [0.891, 5.317, 22.688], [9.537, 7.058, 16.328], [4.84, 7.648, 17.466], [7.999, 5.76, 20.41], [9.696, 1.892, 20.097], [0.601, 9.659, 18.79], [4.81, 4.857, 16.694], [7.846, 0.431, 20.49], [2.637, 1.481, 22.203], [2.64, 9.454, 22.402], [7.878, 9.877, 18.522], [0.803, 0.232, 20.571], [9.494, 6.062, 18.256], [0.889, 10.568, 22.688], [6.142, 1.478, 22.202], [5.83, 7.062, 20.176], [2.637, 6.732, 22.204], [7.865, 2.966, 20.501], [4.391, 5.316, 22.684], [9.647, 5.472, 14.93], [4.392, 6.682, 24.158], [4.596, 10.272, 16.801], [9.64, 9.452, 22.396], [4.392, 3.875, 24.211], [9.26, 8.693, 19.496], [6.142, 9.45, 22.396], [4.541, 9.689, 18.797], [9.616, 0.58, 18.498], [1.17, 7.911, 19.585], [0.89, 1.435, 24.163], [2.892, 5.027, 15.088], [9.823, 6.849, 20.039], [2.64, 2.729, 23.788], [0.67, 3.167, 15.547], [7.889, 9.126, 24.213], [0.888, 9.127, 24.214], [2.983, 5.742, 18.34], [0.974, 2.711, 20.189], [2.556, 6.595, 20.095], [2.639, 7.98, 23.79], [4.391, 9.124, 24.212], [0.891, 3.878, 24.216], [4.034, 8.044, 20.004], [7.891, 1.435, 24.162], [7.58, 5.057, 16.901], [4.39, 1.433, 24.157], [2.641, 4.202, 22.399], [9.64, 1.481, 22.206], [6.141, 7.978, 23.786], [9.64, 7.979, 23.786], [6.302, 6.609, 16.726], [6.294, 1.898, 20.145], [6.339, 3.316, 18.626], [6.389, 8.786, 19.422], [2.53, 10.528, 18.624], [5.63, 9.349, 14.189], [6.132, 0.69, 18.671], [5.999, 4.585, 14.077], [2.611, 8.31, 15.799], [1.045, 0.51, 15.786], [5.689, 1.92, 15.066], [6.133, 5.857, 18.668], [7.677, 7.834, 17.266], [5.882, 0.161, 15.595], [10.329, 8.151, 14.616], [7.347, 5.733, 13.526], [6.231, 7.108, 12.792], [1.612, 2.047, 16.811], [3.199, 2.245, 15.92], [1.217, 9.253, 15.098], [8.005, 4.521, 18.679], [4.94, 6.942, 15.092], [4.381, 0.271, 20.532], [9.219, 9.215, 12.1], [1.079, 6.198, 16.323], [7.56, 6.863, 15.056], [0.911, 4.903, 14.901]]}, "run_times": ["melt and quench of 2 cells with the learned potential PET-MAD, 64 runs (171 atoms): 3,088 to 7,959 s each on 4 vCPUs (AMD EPYC, Intel Xeon).", "r²SCAN relaxation, 128 runs (171 atoms): 127 to 1,144 s each on 16 vCPUs (AMD EPYC, Intel Xeon).", "HSE06 single point, 4 runs (171 atoms): 452 to 833 s each on 16 vCPUs (AMD EPYC, Intel Xeon)."]}